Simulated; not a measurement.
{"formula": "Rb3TaTe2S2", "space_group": "Fmm2", "property": "spin–orbit splittings at the band edges", "method": {"name": "r²SCAN with spin–orbit coupling", "program": "dft", "known_error": "In our tests on 11 semiconductors with no atom heavier than tellurium, r²SCAN's split-off energies were typically 5% under the measured ones (in Carrier and Wei, arXiv:cond-mat/0403409), while its gaps are usually too narrow, and its spin splittings have had only one test against measurement (Sakano et al., arXiv:1205.3005)."}, "notes": ["The bands, and so the gap, were made self-consistent with spin–orbit coupling, with no atom moved.", "Coordinates of k are in the reciprocal axes of the conventional cell.", "The remaining notes are on the crystal's structure and ground state.", "The gap in r²SCAN+rVV10 is typically 20 to 30% too narrow, by our tests."], "values": {"r²SCAN_gap_without_the_coupling_eV": 2.08, "r²SCAN_gap_with_the_coupling_eV": 2.0, "valence_top_at": "near k = (0.83, 1, 0)", "conduction_bottom_at": "near k = (0, 0.04, 1)", "valence_spin_splitting_meV": 13, "valence_spin_splitting_coefficient_α_eV_Å": 0.07, "conduction_spin_splitting_meV": 10, "conduction_spin_splitting_coefficient_α_eV_Å": 0.24}, "structure": {"cell": {"a": 11.121, "b": 12.401, "c": 8.716}, "sites": [["Rb", "4a", 0, 0, 0], ["Rb", "8b", 0.25, 0.25, 0.108], ["Ta", "4a", 0, 0, 0.5262], ["Te", "8c", 0, 0.1777, 0.3562], ["S", "8d", 0.1641, 0, 0.6764]], "relaxed_in": "r²SCAN+rVV10", "starting_structure": "a calculated one from the Open Quantum Materials Database"}, "ground_state": {"method": "r²SCAN+rVV10", "program": "dft", "energy_above_hull_meV_per_atom": 26, "magnetic_order": "none"}, "notes_on_the_results": {"notes": ["Without the coupling, neither edge is a threefold level that lies clear of the other bands, so no split-off energy is given.", "Spins at the valence edge: the band's two branches lie 13 meV apart. The edge lies 0.094 Å⁻¹ from the zone-boundary point k = (0, 0, 1), where time reversal makes them meet, and 2.8 meV higher than the band there. Near that point they part by 2αk, with a linear coefficient α of 0.07 eV Å along [1 0 0] and next to nothing across it. The spins keep mostly to one axis, along [0 1 0]. Their component along it makes up 99% of their squared length, with each direction of k weighted by its splitting squared. Rashba's pattern makes up 41% of the spins' squared length, with the same weights.", "Spins at the conduction edge: the band's two branches lie 10.0 meV apart. The edge lies 0.021 Å⁻¹ from the zone-boundary point k = (0, 0, 1), where time reversal makes them meet, and 2.0 meV lower than the band there. Near that point they part by 2αk, with a linear coefficient α of 0.24 eV Å along [0 1 0] and next to nothing across it. The spins keep mostly to one axis, along [1 0 0]. Their component along it makes up 100% of their squared length, with each direction of k weighted by its splitting squared. Rashba's pattern makes up 51% of the spins' squared length, with the same weights."]}, "run_times": {"this_property": ["r²SCAN single point, 2 runs (8 atoms): 12 s (32 k-points) and 28 s (144 k-points) on 4 vCPUs (Intel Xeon).", "r²SCAN single point with band energies, 2 runs (8 atoms, 32 k-points): 12 s (bands at 4 k-points) and 34 s (bands at 50 k-points) on 4 vCPUs (Intel Xeon).", "r²SCAN+SOC single point with band energies (8 atoms, 32 k-points, with a search for the band edges over many further k-points): 24 s on 16 vCPUs (AMD EPYC).", "Together these used 12 vCPU-minutes."]}}